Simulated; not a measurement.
{"what": "Modifying a surface, as before an etch: H replaced by Cl, on Si(100)-(2×1), with one H on each dimer atom", "coverage": "6 exchanges in the cell, which is 5.1 per nm², or 3/4 for each (1×1) cell of the unreconstructed face", "series": "The coverage changes, through 1, 2, 4, 6 and 8 in the cell.", "method": "Plane-wave PAW DFT in our DFT code, with a smooth cutoff centred on 570 eV, a Γ-centred 3×3 mesh, a dipole correction, and Gaussian smearing of 0.02 eV, extrapolated to zero. Slabs and gases were relaxed in r²SCAN+rVV10. RPBE, rev-vdW-DF2 and HSE06 are single points on the r²SCAN+rVV10 structures and lattice, and of those only rev-vdW-DF2 has dispersion. The cell keeps the untreated lattice, so a modified layer can be strained. Energies have no zero-point, thermal or spin–orbit terms, and none is a barrier. Each slab's energy had a search for lower electronic states, spin-polarised ones included (a lighter one in HSE06). Each gas is the lowest of a few shapes, in each functional's own lowest spin, which needn't be the measured ground state.", "starting_surface": "H₂₄Si₅₆, over 118.2 Å². The slab was cut from the bulk crystal, with 7 atomic layers and an H-capped back. The lowest 2 layers and their H are held. This is the flat monohydride, whereas a wafer that was last cleaned in HF is rougher and richer in H.", "search": "Basin hopping with short anneals, on the learned potentials PET-MAD-XS and PET-MAD-S (1.6), which have no spin, tried 6,192 structures, with the added atoms on the surface, in its bonds and beneath it. The lowest structures on like materials and with other added elements were also tried here, first on a learned potential. The surface's own atoms could move, but none was added or lost beyond the exchange, which fixes only the net composition. A structure didn't count if a molecule had come off (but for a hydride that hydrogen bonds hold), if two like added atoms had bonded, if one lay among the held atoms, or if it stood over 6 Å above the starting top. DFT calculated 12 of them and relaxed 4, with PET-MAD-S choosing the optimiser's steps. The lowest in this cell needn't be the real surface's form, nor one that it can reach.", "known_errors": "This kind's check against measurements passed for structures, and missed for energies and levels. In r²SCAN+rVV10, 25 bond lengths of adatoms on metals, Si and Ge were off by a mean 1.3% (0.03 Å), and the commonest site was right in all 30 layers, though for I on Ni(100) the lowest structure was a rebuilt one, and not the measured overlayer. It overbound H, O, Cl and I on metals by a mean 12% of the bond to the free atom (0.41 eV in 14 cases, against a mark of 8%), and by 28% in the four with a halogen. On those 14, rev-vdW-DF2 erred by 12% and RPBE by 5%. They take the lowest calculated coverage, which can be below the measured one. In r²SCAN+rVV10, eight changes of a work function, ionisation energy or electron affinity were off by a mean 38% (0.51 eV, against a mark of 25%), and 11 of 12 measured signs were right. The largest error was 87% (2.6 eV), for O on diamond, where the search found a rebuilt layer that the real surface needn't have. No binding energy was checked on a semiconductor. Against nine measured enthalpies of reactions among main-group gases, the bare electronic energies were off by a mean 2% (0.16 eV) in r²SCAN+rVV10, 8% in RPBE, 5% in rev-vdW-DF2 and 2% in HSE06. Against four of tungsten's fluorides, which also lack spin–orbit coupling, r²SCAN+rVV10 overbound by a mean 7% (0.9 eV). Removal energies haven't been checked against measurements, and aren't etch rates. They can jump by several eV between coverages, with how well the hole heals. Of about 1,600 whose remaining atoms another calculation also reached, a fifth were over 10% lower with the rest in its lowest known form. RPBE's removal energies can be far below the others'. In one test each on Si, TiN and HfO₂, relaxing the slabs in RPBE at its own volume raised them by 1, 5 and 19% (up to 0.65 eV), which closed under a fifth of that difference. A second search, twice as hard and from another seed, ended over 0.05 eV a cell above or below the first in 3 of 78 plain overlayers, and in 33 of 76 rebuilt layers. Those 33 differed by a median 3% of the mean reaction energy (0.04 eV), and four by over 10%. On the same structures and one k-point, VASP differed from our DFT code by a mean 0.7% in both 173 reaction energies (0.01 eV) and 100 removal energies (0.03 eV).", "lowest_structure_in_r²SCAN+rVV10": "The added atoms lie on the surface, and break none of its back bonds.", "reaction_energies_eV (negative is downhill)": [{"reaction": "H(surface) + HCl(g) → Cl(surface) + H₂(g)", "mean_from_the_starting_surface": {"r²SCAN+rVV10": -0.82, "RPBE": -0.6, "rev-vdW-DF2": -0.82, "HSE06": -0.62}, "methods_on_its_sign": "they agree", "mean_from_4_to_6_in_the_cell": {"r²SCAN+rVV10": -0.79, "RPBE": -0.55, "rev-vdW-DF2": -0.79, "HSE06": -0.57}}, {"reaction": "H(surface) + 1/2 Cl₂(g) → Cl(surface) + 1/2 H₂(g)", "mean_from_the_starting_surface": {"r²SCAN+rVV10": -1.78, "RPBE": -1.5, "rev-vdW-DF2": -1.68, "HSE06": -1.6}, "methods_on_its_sign": "they agree"}], "taking_off_an_atom": {"about": "The energy to take one atom of the surface into the gas, alone or with ligands from within 5 Å. PET-MAD-S ranked up to 12 unlike atoms that have enough within that reach, mostly with only their own and the nearest others, and DFT relaxed what the easiest of those left behind. That had no further search, so each value is an upper bound on its reaction's energy in this cell. A lone atom was taken from a modified site. Bonds and moves are net changes, since a like atom can drop into the hole. Only these products were tried.", "from_this_surface": [{"leaves_as": "SiCl(g)", "its_unpaired_electrons_in_r²SCAN+rVV10": 1, "energy_eV": {"r²SCAN+rVV10": 6.18, "RPBE": 5.1, "rev-vdW-DF2": 5.7, "HSE06": 6.0}, "methods_on_the_sign": "they agree", "bonds_cut": {"Si–Si": 3}, "its_ligands": "It had 1 of its 1 ligand already.", "atoms_tried": 5, "largest_move_of_the_rest_Å": 1.15}, {"leaves_as": "SiCl₂(g)", "its_unpaired_electrons_in_r²SCAN+rVV10": 0, "energy_eV": {"r²SCAN+rVV10": 5.64, "RPBE": 4.14, "rev-vdW-DF2": 4.89, "HSE06": 5.24}, "methods_on_the_sign": "they agree", "bonds_cut": {"Si–Si": 3, "Si–Cl": 1}, "its_ligands": "It had 1 of its 2 ligands, and took 1 from other atoms.", "atoms_tried": 4, "largest_move_of_the_rest_Å": 0.41}, {"leaves_as": "SiCl₄(g)", "its_unpaired_electrons_in_r²SCAN+rVV10": 0, "energy_eV": {"r²SCAN+rVV10": 5.98, "RPBE": 4.5, "rev-vdW-DF2": 5.47, "HSE06": 5.53}, "methods_on_the_sign": "they agree", "bonds_cut": {"Si–Si": 3, "Si–Cl": 3}, "its_ligands": "It had 1 of its 4 ligands, and took 3 from other atoms.", "atoms_tried": 2, "largest_move_of_the_rest_Å": 0.59}], "from_the_starting_surface": [{"leaves_as": "SiH(g)", "its_unpaired_electrons_in_r²SCAN+rVV10": 1, "energy_eV": {"r²SCAN+rVV10": 6.92, "RPBE": 6.04, "rev-vdW-DF2": 6.48, "HSE06": 6.86}, "methods_on_the_sign": "they agree", "bonds_cut": {"Si–Si": 3}, "its_ligands": "It had 1 of its 1 ligand already.", "atoms_tried": 3, "largest_move_of_the_rest_Å": 1.04, "with_the_rest_in_its_lowest_known_form": {"about": "Another calculation reached a lower structure of the remaining atoms, by taking SiI off the surface with H replaced by I (1 in the cell). Getting there from this one may take several hops, which weren't calculated.", "energy_eV": {"r²SCAN+rVV10": 6.76, "RPBE": 5.9, "rev-vdW-DF2": 6.31, "HSE06": 6.73}}}]}, "the_modified_layer": {"about": "All in r²SCAN+rVV10, as means over each group. For the surface's own atoms, two numbers are the values before and after the modification. Bonds are judged by distance. A back bond joins two of the starting surface's atoms, other than H and terminal groups, and counts as broken once it's 25% longer or another atom has gone into it. ICOHP (more negative for a stronger covalent bond, and not a bond energy) and the bond order ICOBI come from our DFT code's own, still provisional projection, and compare only between bonds of the same elements. Bader's charges are left out where their basins are in doubt. Löwdin's depend on the projection, and show only trends.", "added_atoms": [{"atoms": "6 Cl, bonded to 1 Si", "height_over_those_Å": 1.94, "Bader_charge_e": -0.76, "Löwdin_charge_e": -0.21, "Cl–Si": {"length_Å": 2.064, "ICOHP_eV": -7.16, "ICOBI": 0.9}}], "lowest_and_highest_added_atom_over_the_starting_top_Å": [0.53, 0.53], "mean_distance_to_the_nearest_like_added_atom_Å": {"Cl": 3.84}, "the_surface's_atoms": [{"atoms": "6 Si, bonded to 1 Cl of the added atoms", "rise_Å": -0.02, "Bader_charge_e": [0.68, 0.71], "change_of_Löwdin_charge_e": 0.22, "back_bonds_an_atom": {"before": 3.0, "kept": 3.0}, "kept_back_bonds": {"to": "Si", "length_Å": [2.373, 2.376], "ICOHP_eV": [-5.35, -5.3], "ICOBI": [0.934, 0.878]}}], "broken_back_bonds_in_the_cell": 0}, "levels_eV": {"about": "The edges are the highest filled and lowest empty levels on the mesh, from the vacuum over the top face. The whole slab's are often states of its untreated back. They are a thin slab's, which may be surface states, and aren't the bulk's ionisation energy or electron affinity.", "edges": {"r²SCAN+rVV10": {"before": {"whole_slab": [-5.22, -3.77]}, "after": {"whole_slab": [-6.06, -4.72]}}, "HSE06": {"before": {"whole_slab": [-5.46, -3.59]}, "after": {"whole_slab": [-6.38, -4.61]}}}, "rise_of_the_vacuum_level_over_the_held_atoms'_potential": {"r²SCAN+rVV10": 0.9, "RPBE": 0.85, "rev-vdW-DF2": 0.86, "HSE06": 0.97}}, "other_structures": {"others_that_r²SCAN+rVV10_relaxed_to_within_0.01_to_0.2_eV_a_cell": 1}, "structure": {"about": "Relaxed in r²SCAN+rVV10, in Cartesian Å, and without its 52 deepest atoms.", "cell": [[10.872, 0.0, 0.0], [0.0, 10.872, 0.0], [0.0, 0.0, 30.0]], "added": ["Cl 10.82 8.12 12.87", "Cl 5.47 2.77 12.87", "Cl 8.13 10.82 12.87", "Cl 2.73 10.85 12.87", "Cl 2.77 5.46 12.87", "Cl 10.86 2.73 12.87"], "others": ["H 8.04 5.55 12.35", "H 5.55 8.04 12.35", "Si 7.65 5.94 10.97", "Si 5.94 7.65 10.96", "Si 2.22 0.50 10.94", "Si 0.50 2.21 10.94", "Si 10.36 8.65 10.93", "Si 4.94 3.23 10.93", "Si 3.23 4.94 10.92", "Si 8.65 10.36 10.92", "Si 9.58 1.29 9.73", "Si 1.42 4.01 9.73", "Si 1.29 9.57 9.73", "Si 4.01 1.42 9.73", "Si 6.86 9.43 9.72", "Si 4.16 6.73 9.72", "Si 9.43 6.86 9.72", "Si 6.73 4.16 9.72", "Si 10.86 5.44 8.48", "Si 5.44 10.86 8.48", "Si 2.72 8.15 8.48", "Si 8.15 2.72 8.48"]}, "run_times": ["r²SCAN+rVV10 relaxation of the starting surface in our DFT code, with other functionals' single points (80 atoms): 309 s on 16 vCPUs (AMD EPYC).", "r²SCAN+rVV10 relaxations of a gas in our DFT code, with other functionals' single points, 7 runs (2 to 5 atoms): 29 to 682 s each on 8 vCPUs (AMD EPYC).", "relaxations with the treatment undone, on the learned potential PET-MAD-S (1.6): 124 s on 16 vCPUs (AMD EPYC).", "r²SCAN+rVV10 relaxations of the surfaces that products leave behind, in our DFT code, with other functionals' single points, 2 runs (78 atoms): 731 to 9,687 s each on 16 vCPUs (AMD EPYC, Intel Xeon).", "HSE06 single points in our DFT code, from r²SCAN+rVV10's states, 2 runs (80 atoms): 49 to 67 s each on one H200.", "a look for atoms to remove, on the learned potential PET-MAD-S (1.6), 2 runs: 27 to 49 s each on 16 vCPUs (AMD EPYC, AMD EPYC 9755).", "basin hopping on the learned potentials PET-MAD-XS and PET-MAD-S (1.6), 2 runs (80 atoms): 1,062 to 1,087 s each on 16 vCPUs (AMD EPYC).", "r²SCAN+rVV10 relaxations of a coverage's candidates in our DFT code, with other functionals' single points (80 atoms): 929 s on 16 vCPUs (AMD EPYC).", "relaxations with a learned potential, and not DFT, 2 runs (80 atoms): 1 s each on one shared H100."]}